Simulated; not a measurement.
{"formula": "Mg2ScPN4", "space_group": "Pmn2_1", "property": "effective masses", "method": {"name": "r²SCAN without spin–orbit coupling or phonons, as the bare bands' conductivity masses, averaged over each edge's carriers at 300 K", "program": "The DFT code and BoltzTraP2 26.3.1", "known_error": "We have no test on bands as narrow as its holes', whose masses depend strongly on the functional, and whose real carriers often hop as small polarons, while in our tests the electrons' masses of 12 semiconductors were 8% off HSE06's."}, "notes": ["A carrier's mass is the harmonic mean over directions.", "The distance to the next band is the least at one k-point, among the states within 0.1 eV of the edge.", "Coordinates of k are in the reciprocal axes of the conventional cell.", "The remaining notes are on the crystal's structure and ground state.", "The gap in r²SCAN is typically 20 to 30% too narrow, by our tests."], "values": {"electron_mass_mₑ": 1.5, "electron_masses_by_direction_mₑ": {"along a": 1.0, "along c": 1.6, "along b": 2.4}, "electron_density_of_states_mass_mₑ": 1.7, "effective_density_of_conduction_states_at_300_K_per_cm3": 5.7e+19, "conduction_bottom_at": "zone-boundary point k = (0, 0.5, 0)", "distance_to_the_next_conduction_band_eV": 0.41, "hole_mass_mₑ": 3.5, "hole_masses_by_direction_mₑ": {"along b": 2.5, "along a": 3.9, "along c": 5.0}, "hole_density_of_states_mass_mₑ": 5.1, "effective_density_of_valence_states_at_300_K_per_cm3": 2.9e+20, "valence_top_at": "near k = (0.17, 0.5, 0)", "distance_to_the_next_valence_band_eV": 0.0}, "structure": {"cell": {"a": 6.576, "b": 5.624, "c": 5.061}, "sites": [["Mg", "4b", 0.2466, 0.1687, 0], ["Sc", "2a", 0, 0.3514, 0.4945], ["P", "2a", 0, 0.6761, 0.0139], ["N", "2a", 0, 0.3913, 0.9169], ["N", "2a", 0, 0.6855, 0.3401], ["N", "4b", 0.2111, 0.8102, 0.9113]], "relaxed_in": "r²SCAN", "starting_structure": "a calculated one from the Alexandria database"}, "ground_state": {"method": "r²SCAN", "program": "dft", "energy_above_hull_meV_per_atom": 92, "magnetic_order": "none"}, "run_times": {"this_property": ["r²SCAN single point with band energies, 3 runs (16 atoms, 48 k-points): from 10 s (bands at 2 k-points) to 18 s (bands at 63 k-points) on 4 vCPUs (AMD EPYC), summing to 45 s.", "r²SCAN single point with band energies, 4 runs (16 atoms, 48 k-points): from 12 s (bands at 263 k-points) to 22 s (bands at 320 k-points) on 16 vCPUs, summing to 65 s.", "BoltzTraP2, band interpolation and Boltzmann transport (16 atoms, 6 bands, 587 irreducible k-points): 28 s on 4 vCPUs (AMD EPYC).", "Together these used 22 vCPU-minutes."]}}